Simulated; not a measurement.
{"material": "amorphous SiO₂/largely crystalline HfO₂ with an oxide layer of 50% Lu and 50% Tl", "family": "dipole layers between amorphous silica and largely crystalline hafnia", "design": {"dopant": "Tl", "codopant": "Lu", "share": 50}, "added_cations_1e14_per_cm2": {"Lu": 3.63, "Tl": 3.63}, "method": "Learned potentials made this structure. NEP89 quenched the two films, and PET-MAD relaxed them, and then, with every mass set to 25 u, melted the middle of the stack at 5000 K, held it at 3200 K for 4.5 ps, cooled it to 1400 K in 9 ps and then to 100 K, and relaxed it. r²SCAN at 500 eV (PAW, Γ point, dipole correction) then relaxed it for up to 12 steps, towards 0.12 eV/Å. Atoms tagged 0 stayed where the potentials put them, and those tagged 2 moved as one body. The undoped stacks' and crystalline oxides' values were calculated beforehand in the DFT code, with the same PAW files. A threshold shift is the vacuum step of a blank, which is the same stack with a layer of HfO₂, less this stack's.", "check_against_measurements": "This method missed its check: for six elements, differences between mean shifts were 0.32 V off, where 0.25 was allowed and predicting no change gives 0.44. That supports a large change's direction, and not its size. The other quantities are unchecked. No measured shift was compared for Lu. No measured shift was compared for Tl.", "limits": "There is no silicon channel, gate metal or fixed charge, and the layer was put at the interface by hand. The potentials have no explicit long-range electrostatics. PET-MAD's energies favour large dipoles more than r²SCAN's do, so it probably exaggerates differences between layers. The slab's free faces can set its gap. The melt's height is fixed by an assumed volume for each oxide, which the added thickness mostly repeats.", "note": "This is one small glass. Its step scatters from glass to glass by 0.6 to 1.2 V, depending on the layer, so only the mean of many is a prediction. A state's shares are as the DFT code divides it among the atoms, and another division would give other shares.", "zero_of_the_shifts": "The blank only adds HfO₂ to HfO₂, which should shift nothing, yet its vacuum step lies 0.26 ± 0.05 V from that of the stack with no layer, for an unknown cause. So the zero of these shifts is unsure by about that much, and those from the blank were mostly more negative than the measured ones.", "threshold_shift_of_all_cells_V": {"mean": -0.734, "standard_error": 0.084, "cells": 125, "mean_from_the_stack_with_no_layer": -0.454}, "r2SCAN": {"vacuum_step_hafnia_less_silica_eV": -1.12, "slab_gap_eV": 3.917, "highest_filled_state_shares": {"O": 0.62, "Si": 0.0, "Hf": 0.03, "Tl": 0.31, "Lu": 0.04}, "lowest_empty_state_shares": {"O": 0.43, "Si": 0.0, "Hf": 0.55, "Tl": 0.01, "Lu": 0.02}, "threshold_shift_V": -0.294, "largest_force_left_eV_per_angstrom": 0.078, "dopants": {"Lu": {"effective_coordination_number": 5.18, "oxygen_bond_angstrom": 2.205, "share_of_its_oxygens_on_Si": 0.33, "share_of_its_oxygens_on_Hf": 0.71}, "Tl": {"effective_coordination_number": 3.19, "oxygen_bond_angstrom": 2.621, "share_of_its_oxygens_on_Si": 0.42, "share_of_its_oxygens_on_Hf": 0.58}}, "Si_O_Si_bridges": 44, "oxygens_on_one_Si": 8, "O_O_bonds": 0}, "structure_from_the_learned_potentials": {"cell_angstrom": [10.5, 10.5, 29.0], "elements": "O O O O O Si Si O Si Si Si O Si Si O O O Si O Si Si O O Si Si Si O O O O O Si O O O O O O O O Si O O O Si O O O O O O O O Si O O O Si Si O Si Si Si O Si O Si O O O O O Hf O O O Hf O Hf O O O O O O O Hf O O O Hf Hf O O O O Hf O O O O O O Hf Hf O Hf O Hf O O Hf O O Hf Hf O O Hf O Hf O Hf O Hf O Hf O O Hf O Hf O O Hf O O O O O O O Hf Hf Tl O Tl O Lu O O Lu O Tl O Lu O Tl Lu O", "tags": "1010110000001111001011010011000100110011101000010101110010110100101101102112222212121122122122212121111111122221112221122112111222121212212112111111111111111111", "positions_angstrom": [[10.009, 7.39, 10.736], [6.463, 9.793, 5.213], [8.347, 5.92, 12.169], [7.145, 3.904, 5.594], [5.783, 4.927, 12.299], [9.434, 0.744, 9.019], [5.062, 9.721, 6.051], [4.737, 3.018, 6.137], [2.286, 0.317, 6.131], [1.471, 7.931, 7.4], [6.609, 5.971, 8.486], [3.157, 4.156, 7.867], [2.154, 5.383, 11.826], [9.697, 5.864, 11.258], [1.306, 8.135, 9.004], [3.106, 4.292, 12.59], [5.326, 6.929, 8.112], [5.747, 4.28, 6.329], [2.608, 6.793, 12.416], [3.699, 2.698, 7.327], [0.477, 8.653, 10.288], [4.767, 2.933, 11.025], [3.79, 0.089, 5.495], [4.682, 3.744, 12.427], [8.681, 3.822, 6.162], [6.807, 9.943, 8.48], [10.103, 9.988, 9.855], [4.055, 8.536, 11.103], [4.597, 8.189, 5.942], [6.177, 4.528, 7.88], [0.676, 4.201, 8.506], [3.914, 2.001, 10.037], [8.748, 3.639, 7.782], [8.982, 10.395, 5.274], [1.836, 9.963, 16.614], [6.721, 6.094, 10.114], [1.889, 9.407, 6.842], [8.011, 6.479, 7.766], [9.794, 2.184, 9.705], [7.804, 0.637, 9.016], [2.153, 4.102, 9.144], [4.516, 2.015, 8.546], [5.1, 2.838, 13.662], [9.978, 0.842, 7.49], [9.97, 1.032, 5.874], [5.452, 10.163, 7.59], [8.366, 7.775, 5.451], [2.412, 2.672, 9.917], [2.732, 6.909, 7.148], [1.472, 8.988, 11.546], [0.962, 0.732, 5.267], [3.441, 8.901, 13.627], [3.957, 0.467, 10.482], [3.338, 10.494, 16.5], [9.45, 2.54, 5.515], [2.49, 1.681, 7.004], [6.268, 7.393, 12.655], [7.912, 9.303, 5.792], [5.032, 9.821, 10.959], [6.2, 9.374, 9.877], [9.066, 6.73, 6.506], [6.733, 6.13, 11.77], [4.341, 6.862, 6.802], [4.889, 5.607, 5.897], [2.876, 8.382, 12.21], [9.337, 5.275, 5.824], [9.74, 3.674, 9.044], [5.726, 10.377, 12.298], [0.046, 7.358, 6.836], [2.404, 5.285, 10.218], [9.298, 4.791, 10.112], [7.828, 9.237, 7.426], [9.542, 9.41, 22.247], [7.057, 1.395, 15.342], [9.11, 4.238, 18.138], [0.155, 0.66, 21.967], [6.874, 7.659, 23.338], [5.722, 2.409, 23.777], [4.283, 2.408, 22.258], [2.914, 9.401, 23.72], [9.288, 9.544, 20.013], [0.47, 5.91, 23.783], [5.222, 6.227, 15.945], [5.723, 5.913, 23.777], [0.52, 5.282, 12.052], [1.174, 3.85, 18.597], [6.875, 4.16, 23.343], [2.913, 5.904, 23.731], [9.128, 5.903, 20.131], [0.156, 4.158, 21.97], [9.54, 2.41, 22.25], [0.033, 5.774, 18.541], [2.877, 0.658, 21.772], [5.403, 4.158, 21.961], [2.914, 2.4, 23.736], [1.72, 9.046, 19.292], [9.541, 5.91, 22.246], [8.971, 0.795, 17.884], [0.471, 2.407, 23.787], [3.778, 2.387, 20.052], [9.513, 9.611, 15.942], [3.593, 1.179, 15.459], [9.69, 7.588, 18.209], [7.692, 10.239, 16.292], [10.206, 2.438, 18.102], [1.457, 6.029, 20.009], [8.053, 7.814, 19.505], [5.404, 7.656, 21.952], [4.286, 5.906, 22.257], [2.88, 7.646, 21.771], [8.162, 2.413, 23.715], [5.048, 5.719, 17.793], [6.634, 2.451, 19.964], [0.58, 2.618, 16.328], [1.623, 7.655, 23.356], [1.621, 4.155, 23.363], [8.13, 4.16, 21.758], [6.33, 3.968, 17.958], [5.402, 9.419, 18.448], [8.13, 0.664, 21.758], [6.871, 0.66, 23.34], [2.903, 5.916, 18.023], [7.898, 0.69, 19.69], [8.162, 9.41, 23.708], [2.806, 4.364, 19.656], [9.227, 2.38, 20.067], [2.579, 0.372, 19.732], [2.878, 4.147, 21.779], [0.472, 9.407, 23.784], [4.287, 9.406, 22.249], [6.739, 9.436, 20.003], [1.623, 0.656, 23.358], [0.566, 5.682, 16.605], [0.158, 7.66, 21.962], [7.713, 4.314, 19.582], [5.723, 9.41, 23.77], [8.162, 5.913, 23.71], [6.679, 9.33, 14.8], [8.132, 7.657, 21.755], [6.416, 0.736, 18.022], [6.805, 6.15, 19.11], [5.401, 0.66, 21.955], [5.242, 2.351, 18.518], [2.936, 7.459, 19.607], [0.763, 0.646, 14.56], [4.611, 7.625, 18.427], [9.405, 7.039, 15.322], [4.194, 5.749, 20.18], [0.079, 9.622, 17.921], [7.204, 8.698, 17.666], [3.815, 0.585, 18.08], [1.981, 4.176, 16.574], [4.064, 9.42, 20.139], [7.991, 9.286, 12.602], [3.845, 3.743, 17.834], [5.346, 0.819, 14.218], [4.56, 9.406, 16.378], [7.273, 3.799, 15.125], [5.166, 7.894, 14.57], [0.975, 1.067, 18.889]]}, "structure_after_r2SCAN": {"cell_angstrom": [10.5, 10.5, 29.0], "elements": "O O O O O Si Si O Si Si Si O Si Si O O O Si O Si Si O O Si Si Si O O O O O Si O O O O O O O O Si O O O Si O O O O O O O O Si O O O Si Si O Si Si Si O Si O Si O O O O O Hf O O O Hf O Hf O O O O O O O Hf O O O Hf Hf O O O O Hf O O O O O O Hf Hf O Hf O Hf O O Hf O O Hf Hf O O Hf O Hf O Hf O Hf O Hf O O Hf O Hf O O Hf O O O O O O O Hf Hf Tl O Tl O Lu O O Lu O Tl O Lu O Tl Lu O", "tags": "1010110000001111001011010011000100110011101000010101110010110100101101102112222212121122122122212121111111122221112221122112111222121212212112111111111111111111", "positions_angstrom": [[9.943, 7.349, 10.687], [6.463, 9.793, 5.213], [8.303, 5.867, 12.157], [7.145, 3.904, 5.594], [5.782, 4.755, 12.209], [9.409, 0.737, 9.008], [5.062, 9.721, 6.051], [4.737, 3.018, 6.137], [2.286, 0.317, 6.131], [1.471, 7.931, 7.4], [6.609, 5.971, 8.486], [3.157, 4.156, 7.867], [2.128, 5.382, 11.812], [9.655, 5.835, 11.248], [1.28, 8.112, 8.995], [3.063, 4.285, 12.574], [5.326, 6.929, 8.112], [5.747, 4.28, 6.329], [2.597, 6.79, 12.414], [3.699, 2.698, 7.327], [0.397, 8.615, 10.24], [4.652, 2.754, 11.079], [3.79, 0.089, 5.495], [4.608, 3.656, 12.423], [8.681, 3.822, 6.162], [6.807, 9.943, 8.48], [10.036, 9.948, 9.809], [3.966, 8.442, 10.952], [4.597, 8.189, 5.942], [6.177, 4.528, 7.88], [0.676, 4.201, 8.506], [3.832, 1.912, 9.998], [8.748, 3.639, 7.782], [8.982, 10.395, 5.274], [1.518, 9.754, 16.274], [6.726, 6.043, 10.095], [1.889, 9.407, 6.842], [8.011, 6.479, 7.766], [9.794, 2.164, 9.699], [7.776, 0.65, 9.014], [2.148, 4.087, 9.134], [4.516, 2.015, 8.546], [4.945, 2.764, 13.685], [9.978, 0.842, 7.49], [9.97, 1.032, 5.874], [5.452, 10.163, 7.59], [8.366, 7.775, 5.451], [2.36, 2.634, 9.869], [2.732, 6.909, 7.148], [1.384, 8.955, 11.492], [0.962, 0.732, 5.267], [3.377, 9.006, 13.447], [3.819, 0.341, 10.298], [3.022, 10.278, 16.198], [9.45, 2.54, 5.515], [2.49, 1.681, 7.004], [6.124, 7.268, 12.557], [7.912, 9.303, 5.792], [4.929, 9.738, 10.807], [6.174, 9.292, 9.816], [9.066, 6.73, 6.506], [6.686, 6.017, 11.736], [4.341, 6.862, 6.802], [4.889, 5.607, 5.897], [2.807, 8.377, 12.089], [9.337, 5.275, 5.824], [9.744, 3.654, 9.038], [5.617, 10.373, 12.1], [0.046, 7.358, 6.836], [2.399, 5.268, 10.211], [9.285, 4.747, 10.117], [7.828, 9.237, 7.426], [9.177, 9.16, 21.911], [6.841, 1.225, 15.136], [8.777, 3.978, 17.791], [-0.21, 0.41, 21.632], [6.508, 7.409, 23.002], [5.357, 2.16, 23.441], [3.918, 2.158, 21.922], [2.549, 9.151, 23.384], [8.959, 9.298, 19.683], [0.105, 5.66, 23.447], [4.976, 5.98, 15.668], [5.358, 5.663, 23.441], [0.497, 5.288, 12.044], [0.838, 3.613, 18.278], [6.509, 3.91, 23.007], [2.548, 5.654, 23.395], [8.798, 5.639, 19.796], [-0.21, 3.908, 21.635], [9.174, 2.16, 21.914], [-0.305, 5.512, 18.202], [2.512, 0.408, 21.436], [5.038, 3.908, 21.625], [2.549, 2.15, 23.4], [1.415, 8.796, 18.924], [9.176, 5.66, 21.91], [8.665, 0.552, 17.591], [0.105, 2.157, 23.451], [3.436, 2.13, 19.726], [9.232, 9.408, 15.633], [3.317, 1.011, 15.225], [9.374, 7.343, 17.883], [7.429, 10.049, 16.048], [9.902, 2.199, 17.774], [1.132, 5.789, 19.653], [7.724, 7.561, 19.164], [5.039, 7.406, 21.616], [3.92, 5.656, 21.921], [2.515, 7.396, 21.436], [7.796, 2.164, 23.379], [4.748, 5.459, 17.499], [6.281, 2.189, 19.655], [0.28, 2.375, 16.014], [1.257, 7.405, 23.021], [1.256, 3.905, 23.027], [7.765, 3.91, 21.422], [6.018, 3.702, 17.648], [5.07, 9.16, 18.149], [7.765, 0.414, 21.422], [6.506, 0.41, 23.005], [2.583, 5.671, 17.671], [7.562, 0.438, 19.373], [7.796, 9.16, 23.372], [2.475, 4.114, 19.32], [8.87, 2.16, 19.734], [2.252, 0.132, 19.406], [2.513, 3.898, 21.443], [0.106, 9.158, 23.448], [3.922, 9.156, 21.913], [6.407, 9.18, 19.691], [1.258, 0.406, 23.023], [0.238, 5.42, 16.272], [-0.207, 7.41, 21.627], [7.396, 4.041, 19.254], [5.358, 9.16, 23.435], [7.797, 5.664, 23.374], [6.384, 9.199, 14.561], [7.767, 7.408, 21.42], [6.096, 0.478, 17.72], [6.488, 5.892, 18.787], [5.036, 0.41, 21.62], [4.917, 2.097, 18.198], [2.603, 7.208, 19.263], [0.45, 0.45, 14.26], [4.3, 7.364, 18.115], [9.026, 6.838, 15.106], [3.856, 5.496, 19.846], [-0.233, 9.38, 17.608], [6.892, 8.449, 17.36], [3.488, 0.342, 17.773], [1.686, 3.951, 16.226], [3.731, 9.176, 19.813], [7.829, 9.228, 12.483], [3.527, 3.501, 17.525], [5.1, 0.648, 14.034], [4.229, 9.169, 16.104], [7.127, 3.615, 14.964], [4.928, 7.72, 14.399], [0.645, 0.828, 18.589]]}, "run_times": ["melt and quench of 2 cells with the learned potential PET-MAD, 64 runs (160 atoms): 1,968 to 5,215 s each on 4 vCPUs (AMD EPYC, Intel Xeon).", "r²SCAN relaxation, 125 runs (160 atoms): 128 to 1,288 s each on 16 vCPUs (AMD EPYC, Intel Xeon).", "HSE06 single point, 4 runs (160 atoms): 514 to 918 s each on 16 vCPUs (AMD EPYC, Intel Xeon)."]}